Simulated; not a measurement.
{"formula": "AlCrUO6", "space_group": "P-31c", "property": "electric field gradients and quadrupole couplings", "method": {"name": "r²SCAN+U (U = 1 eV on Cr and 1 eV on uranium)", "program": "dft", "known_error": "In our tests on 74 crystals, none a known magnet or with a U, 83 quadrupole couplings lay typically 10% from the measured ones, but small ones can be far off, and in four salts with nearly degenerate d orbitals Fe's Mössbauer splittings were mostly 1.6 to 3 times too large."}, "notes": ["The gradients are for atoms at rest. Vzz is the tensor's principal value of largest size. A coupling is the size of eQVzz/h, for the isotope's tabulated quadrupole moment Q (Stone, IAEA, INDC(NDS)-0833, 2021).", "Spin–orbit coupling is left out, which can move the gradients at and beside U. In our tests it moved some heavy elements' by next to nothing, and Bi's in Bi₂Se₃ by over half.", "The gradients are those of the magnetic state, whose order, uneven filling of the orbitals or slight distortion can give a site a gradient or an asymmetry that the structure's symmetry forbids. Where it makes a site's atoms differ, the largest is given. An NQR line leaves out the hyperfine field of that order, which would split it.", "The remaining notes are on the crystal's structure and ground state.", "In our tests on oxides, the gap in r²SCAN with a U missed measured ones by 0.5 eV on average, and was about as often too wide as too narrow.", "With spin–orbit coupling a gap in r²SCAN+U is usually too narrow, so it needn't be nearer the real one than the gap without.", "r²SCAN+U can choose the wrong magnetic order, or give one to a crystal that really has none."], "structure": {"cell": {"a": 4.941, "c": 9.186}, "sites": [["Al", "2c", "1/3", "2/3", 0.25], ["Cr", "2d", "2/3", "1/3", 0.25], ["U", "2b", 0, 0, 0], ["O", "12i", 0.0106, 0.3498, 0.1348]], "relaxed_in": "r²SCAN+U (U = 1 eV on Cr and 1 eV on uranium)", "starting_structure": "a calculated one from the Alexandria database"}, "values": {"sites": {"Al": {"Vzz_1e21_V_per_m2": 0.167, "asymmetry": 0.0, "Vzz_axis": "along c", "isotope": "27Al", "quadrupole_coupling_size_MHz": 0.593, "highest_NQR_line_MHz": 0.178}, "Cr": {"Vzz_1e21_V_per_m2": 0.67, "asymmetry": 0.0, "isotope": "53Cr", "quadrupole_coupling_size_MHz": 2.44, "highest_NQR_line_MHz": 1.22}, "U": {"Vzz_1e21_V_per_m2": null}, "O": {"Vzz_1e21_V_per_m2": -4.65, "asymmetry": 0.71, "isotope": "17O", "quadrupole_coupling_size_MHz": 2.88, "highest_NQR_line_MHz": 0.798}}}, "ground_state": {"method": "r²SCAN+U", "program": "dft", "energy_above_hull_meV_per_atom": 12, "magnetic_order": "ferromagnetic"}, "notes_on_the_results": {"notes": ["In 10²¹ V/m², Vzz comes out as −29.0 (asymmetry 0.00) at U. That isn't given as a value, since the f shell may be partly filled, and this calculation can't be relied on for which of its orbitals are filled.", "By Löwdin's projections, Al's p orbital along the axis of Vzz holds 0.42 electrons, and the two across it 0.45 each on average. These counts move charge from anions to cations, so they compare only between sites with like neighbours, and to about 0.03 electron. In our tests an imbalance of under 0.2 electron followed the gradient poorly."]}, "run_times": {"this_property": ["r²SCAN+U single point with electric field gradients (18 atoms, 256 k-points, spin-polarised): 19 s on 16 vCPUs (Intel Xeon).", "r²SCAN+U single point (18 atoms, 256 k-points, spin-polarised): 22 s on 16 vCPUs (Intel Xeon).", "Together these used 11 vCPU-minutes."]}}